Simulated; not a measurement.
{"formula": "NbAg2Zn3", "space_group": "P4/mmm", "property": "orbital make-up of the electronic states", "method": {"name": "r²SCAN, with Löwdin's projections of the states", "program": "our DFT code", "known_error": "In our tests on 61 crystals, our DFT code and VASP agreed within 0.05 eV on a centre and 1 point on a share nine times in ten, but another choice of orbitals often changes a share by 10 to 60% of itself, and typically moves a centre by 0.1 eV, or by 0.3 for an early metal's d and 0.7 for a metal's p."}, "notes": ["Our DFT code projects the states on free atoms' orbitals, made orthogonal by Löwdin's method, and our own script averages over energy, so counts and shares are approximate.", "A shell's centre is the mean energy of the middle 80% of its filled states, over all its element's atoms, and its marks are the means around their 10% and 90% points. Its count includes its share of the bonds, so a formally empty shell has one too.", "In our tests against measurement (in arXiv:1505.05245 and arXiv:2007.11150), r²SCAN put the d states of Zn and Cd 1.6 to 3.2 eV too high.", "Energies are from the Fermi level, and states are counted down to −12 eV, or −17 for Nb 4d and Zn 3d. A shell may have gaps between its marks, so its centre is a mean and needn't be a level. Weight in a distant band can pull a mark far out, and the centre too.", "Densities of states are of both spins, and are converged to about 5%, except beside narrow peaks and in dips. Those at the Fermi level are averaged over about 0.1 eV, so beside a steep edge they take in its tail."], "caution": "Some of these results are doubtful; see the notes after them.", "structure": {"cell": {"a": 2.841, "c": 11.664}, "sites": [["Nb", "1a", 0, 0, 0], ["Ag", "2g", 0, 0, 0.3359], ["Zn", "1d", 0.5, 0.5, 0.5], ["Zn", "2h", 0.5, 0.5, 0.1706]], "relaxed_in": "r²SCAN", "starting_structure": "a calculated one from the Alexandria database"}, "values": {"filled_shells": {"Nb 4d": {"electrons_per_atom": 4.8, "centre_eV": -1.92, "lower_mark_eV": -4.9, "upper_mark_eV": -0.4}, "Ag 4d": {"electrons_per_atom": 9.9, "centre_eV": -5.25, "lower_mark_eV": -6.8, "upper_mark_eV": -4.1}, "Zn 3d": {"electrons_per_atom": 10.0, "centre_eV": -7.54, "lower_mark_eV": -8.0, "upper_mark_eV": -6.9}}, "states_at_the_fermi_level_per_eV_per_atom": 0.38, "mean_states_per_eV_per_atom_in_ranges_from_the_fermi_level": {"−1.5 to 0 eV": 0.47, "−0.3 to 0 eV": 0.43, "0 to 0.3 eV": 0.3, "0 to 1.5 eV": 0.28}, "shares_at_the_fermi_level_percent": {"Nb 4d": 47, "Ag 4d": 3, "Zn 3d": 2, "the rest": 48}, "states_at_the_fermi_level_per_eV_per_atom_of_its_element": {"Nb 4d": 1.06, "Ag 4d": 0.038, "Zn 3d": 0.012}}, "ground_state": {"method": "r²SCAN", "program": "our DFT code", "energy_above_hull_meV_per_atom": 71, "magnetic_order": "none"}, "notes_on_the_results": {"notes": ["Within 1.5 eV of the Fermi level the density of states, per eV and atom and averaged over about 0.1 eV, is highest (0.59) at −1.30 eV. It stays above half of that from −2.38 to +0.18 eV, which reaches beyond those 1.5 eV. Within 1.5 eV of the Fermi level it is lowest (0.22) at +0.50 eV.", "The rest of the states lies in shells that aren't named, such as most elements' outer s, or in no orbital, as between the atoms. At the Fermi level it is so large that the named shells are a poor description. Most metals' empty p shells aren't projected on, so their neighbours' counts and shares take in part of that weight."]}, "run_times": {"this_property": ["Our DFT code, r²SCAN single point with density of states (6 atoms, 432 k-points, 3,174-point k-mesh for the density of states): 35 s on 4 vCPUs (AMD EPYC)."]}}